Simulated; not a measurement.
{"formula": "Y2Cu4GaSi3", "space_group": "P-4m2", "property": "plasma frequency and Fermi velocity", "method": {"name": "r²SCAN", "program": "The DFT code and BoltzTraP2 26.3.1", "known_error": "In our tests on 28 metals, its plasma frequencies missed the measured ones by 13% in the median and were mostly too high, most of all in the magnets Fe and FeSn, at 1.7 and 2.6 times the measured."}, "notes": ["BoltzTraP2 interpolated the bands from 315 irreducible k-points. The sums over the Fermi surface are at 300 K, without spin–orbit coupling. The plasma frequency is Drude's, unscreened. All electrons are taken to have one mean free path λ, which isn't calculated. Correlations that make electrons heavier are left out."], "values": {"plasma_frequency_eV": 4.97, "rms_fermi_velocity_1e5_m_per_s": 7.08, "resistivity_times_mean_free_path_1e-16_ohm_m2": 14.8, "lowest_plasma_frequency_eV": 4.44, "highest_plasma_frequency_eV": 5.22, "resistivity_times_mean_free_path_along_best_axis_1e-16_ohm_m2": 13.5, "resistivity_times_mean_free_path_along_worst_axis_1e-16_ohm_m2": 18.3}, "structure": {"cell": {"a": 3.958, "c": 10.09}, "sites": [["Y", "2g", 0, 0.5, 0.2428], ["Cu", "1a", 0, 0, 0], ["Cu", "1b", 0.5, 0.5, 0], ["Cu", "2g", 0, 0.5, 0.6389], ["Ga", "1c", 0.5, 0.5, 0.5], ["Si", "1d", 0, 0, 0.5], ["Si", "2g", 0, 0.5, 0.8686]], "relaxed_in": "r²SCAN", "starting_structure": "a calculated one from the Alexandria database"}, "ground_state": {"method": "r²SCAN", "program": "dft", "energy_above_hull_meV_per_atom": 21, "magnetic_order": "none"}, "notes_on_the_results": {"notes": ["The plasma frequency is 5.22 eV in the ab plane and 4.44 along c, with a root mean square of 4.97. On their own k-mesh, these sums have 0.30 states per eV and atom at the Fermi level.", "The resistivity times λ is 13.5 × 10⁻¹⁶ Ω m² in the ab plane and 18.3 along c, with a harmonic mean of 14.8."]}, "run_times": {"this_property": ["r²SCAN single point with band energies (10 atoms, 294 k-points, bands at 56 k-points): 21 s on 4 vCPUs (AMD EPYC).", "r²SCAN single point with band energies, 4 runs (10 atoms, 294 k-points): from 11 s (bands at 140 k-points) to 20 s (bands at 320 k-points) on 16 vCPUs (AMD EPYC), summing to 67 s.", "BoltzTraP2, band interpolation and Boltzmann transport, 3 runs (10 atoms, 5 bands): from 6 s (56 irreducible k-points) to 7 s (315 irreducible k-points) on 4 vCPUs (AMD EPYC), summing to 19 s.", "Together these used 21 vCPU-minutes."]}}